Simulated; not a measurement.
{"formula": "TiNi9Ge2", "space_group": "P4/mmm", "property": "Bader charges", "method": {"name": "r²SCAN, with Bader's analysis of the density", "program": "our DFT code", "known_error": "In our tests on over 100 crystals, our DFT code's and VASP's mean charges of an element differed by 0.01 e in the median, and by about 0.3 e at most, in perchlorates, where our DFT code's match a calculation with all the electrons."}, "notes": ["Sites are numbered by element in the order of the structure's list, and are given only where an element's atoms differ by 0.05 e or more.", "A Bader charge is not an oxidation state: in a salt it's usually smaller, and in an alloy it also counts how the atoms share the space.", "Our own script averages the atoms' charges, and gives any maximum of the density on a bond between two like atoms of a non-metal or metalloid to those atoms.", "Electrons between the atoms, as in an electride, count as an atom's unless the density has a maximum there."], "structure": {"cell": {"a": 3.551, "c": 10.598}, "sites": [["Ti", "1a", 0, 0, 0], ["Ni", "1c", 0.5, 0.5, 0], ["Ni", "2e", 0, 0.5, 0.5], ["Ni", "2h", 0.5, 0.5, 0.3355], ["Ni", "4i", 0, 0.5, 0.1686], ["Ge", "2g", 0, 0, 0.3341]], "relaxed_in": "r²SCAN", "starting_structure": "a calculated one from the Alexandria database"}, "values": {"mean_charges_e": {"Ti": 1.46, "Ni": -0.21, "Ge": 0.21}, "charges_of_unlike_sites_e": {"Ni1": -0.45, "Ni2": -0.07, "Ni3": -0.08, "Ni4": -0.28}, "mean_basin_volumes_Å3": {"Ti": 8.7, "Ni": 11.1, "Ge": 12.4}}, "ground_state": {"method": "r²SCAN", "program": "our DFT code", "energy_above_hull_meV_per_atom": 2, "magnetic_order": "none"}, "run_times": {"this_property": ["Our DFT code, r²SCAN single point with Bader charges (12 atoms, 726 k-points): 57 s on 4 vCPUs (AMD EPYC)."]}}